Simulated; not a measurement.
{"step": "Al(C2H5)3* → Al(C2H5)2* + C2H5*", "face": "RuAl(110)", "about": "Part of a network of reactions for the thermal atomic layer deposition of RuAl on itself. The slab was cut from the crystal at rev-vdW-DF2's lattice (a = 2.993 Å), and is 6.3 Å thick, with its lowest 50% of atoms held and Al and Ru outermost. In rev-vdW-DF2 its surface energy is 42% above that of the lowest face that was tried, (100), at chemical potentials midway between those of the film's equilibria with its two neighbouring solids. In rev-vdW-DF2's tests of this slab with Cl, CO and an adatom, a finer k-mesh than the energies' moved an energy of adsorption by up to 0.007 eV (0.4%), a wider cell (where the site was the same) by 0.01 eV (0.6%), and more held layers by 0.05 eV (2.7%), where the percentages are of those energies' mean size. The clean slab has no moment in rev-vdW-DF2, but r²SCAN+rVV10 has a magnetic state that is 1 meV an atom lower, which isn't used.", "method": "Plane-wave PAW DFT in our DFT code. rev-vdW-DF2 made the structures and vibrations, from starts that learned potentials proposed, and r²SCAN+rVV10, optB88-vdW and RPBE are single points on those structures. optB88-vdW is close kin to rev-vdW-DF2, so their agreement shows little, and RPBE has no dispersion, so it binds large fragments too weakly. A star marks what is adsorbed. Each fragment is alone in its cell on a clean face, where a film that grows is crowded and rough. Energies are electronic, with no zero-point energy unless they say so. The slab is Al32Ru32, with its lowest 32 atoms held, in a cell of 1.01 nm² by 25 Å, with a dipole correction. Its k-mesh is 2×2 shifted for structures and 3×3 for energies, which are extrapolated from a Gaussian smearing of 0.2 eV. Each energy had a search for lower electronic states. rev-vdW-DF2's also tested for a magnet, and the other methods have spin only where it found one. Wavenumbers are with the slab held still, so by the reduced mass the stretch of a bond to one of its atoms is too low, by up to about half where that atom is much the lighter. Reactants and products are each at their lowest found, and apart, from runs that aren't among those timed here. For a metal complex that any cycle doses, a whole silane, H2, O2, O3 and N2O, that is only among the forms in which it lands from the gas. Free molecules and solids were relaxed in rev-vdW-DF2 too, in cells and meshes of their own, and each method has one cutoff for them and the slab. Atoms count as bonded within 1.22 times the sum of their covalent radii plus 0.1 Å, and hollows of different stacking aren't told apart.", "search": "The learned potential PET-MAD began 18 scans and 40 guesses with the bonds half made, and refined the lowest, which it also tried at 24 other places. Another learned potential climbed from 32 copies of the lowest tops. DFT tried 4 of the lowest paths, and a lower one may exist. Moves between sites and conformers are taken to be faster than the step. One calculator jumped between all these structures, which is the likely cause of any warning on its trajectory's energy.", "known_errors": ["Against 15 barriers of small molecules on Ru, Rh, Ir and NiAl, derived from measurements (three are those of functionals that match molecular beams, one of them RPBE), the mean absolute error was 0.41 eV (46% of the mean size) in rev-vdW-DF2, 0.50 (55%) in r²SCAN+rVV10, 0.35 (39%) in optB88-vdW and 0.16 (18%) in RPBE. On average rev-vdW-DF2 put the 7 from the gas 0.56 eV (77%) too low, the 5 splittings on the surface 0.29 eV (31%) too low and the 3 recombinations 0.28 eV (22%) too high. In rev-vdW-DF2, 29 differences between them of over 0.2 eV (0.87 on average) were 58% off, and 86% had the right sign. So rev-vdW-DF2 missed our pass mark (0.2 eV and 25%, with differences under 50% off and 85% right in sign). RPBE met it. Trends between faces are barely tested. No measured case had a halogen, a precursor or a large ligand, or was on Mo or a silicide.", "In all 26 whole reactions that were checked against tabulated enthalpies (of metal halides, carbonyls and RuO₄), all four methods put the way from the gaseous precursor to the film too far uphill, by a mean 1.6 to 1.9 eV a molecule (47% to 57% of the mean size). Their spread doesn't show this error, and how it's shared among the steps is unknown.", "A random 162 steps were searched again on PET-MAD alone, about three times as hard and from another seed. In rev-vdW-DF2 its top was over 0.1 eV lower (about 14% of a typical barrier) in 24, and that much higher in 11. Only 10 of the lower ones were converged saddles that lead to the products, and those were at most 0.5 eV lower.", "As a test of the program alone, VASP made r²SCAN+rVV10 single points on the same structures for 1099 steps of smaller fragments without spin. Its barriers differed from our DFT code's by a mean 0.004 eV (0.6% of their mean size), and by at most 0.03."], "outcome": "The top is a saddle that was converged on DFT's forces, with a negative curvature along its mode. DFT relaxations from its two sides gave the structures before and after it. Those could stop at 0.05 eV/Å, so either may be a shelf and no true minimum.", "top_above_the_reactants_eV": {"optB88-vdW": 0.41, "RPBE": 0.31}, "top_above_the_free_molecule_eV": {"rev-vdW-DF2": -2.04, "r²SCAN+rVV10": -2.43, "optB88-vdW": -1.9, "RPBE": -0.25, "range": "2.18 eV, 132% of their mean size (0.53 eV without RPBE)", "signs": "agree"}, "reaction_energy_eV": {"rev-vdW-DF2": -0.31, "r²SCAN+rVV10": -0.38, "optB88-vdW": -0.17, "RPBE": -0.45, "range": "0.28 eV, 85% of their mean size (0.21 eV without RPBE)", "signs": "agree"}, "rates": {"about": "By transition-state theory, at kT/h over the highest in free energy of the top and the two sides, with no tunnelling, diffusion or count of equivalent paths. Where two fragments meet, a constant is per site, and is to be multiplied by both coverages. The adsorbate's atoms vibrate harmonically on a rigid slab, with imaginary modes and those under 50 cm⁻¹ raised to that, which understates the entropy of what is loosely bound.", "°C": [200, 300, 400], "forward": {"rev-vdW-DF2_zero_point_change_to_the_top_eV": 0.0, "rev-vdW-DF2_prefactor_over_the_top_at_300_°C_per_s": "2.0e+13", "log10_rate_constant_per_s": {"rev-vdW-DF2": [9.7, 10.3, 10.8], "r²SCAN+rVV10": [9.7, 10.4, 10.8], "optB88-vdW": [9.0, 9.8, 10.3], "RPBE": [10.0, 10.6, 11.1], "range": [1.0, 0.8, 0.8], "range_without_RPBE": [0.7, 0.6, 0.5]}}, "backward": {"rev-vdW-DF2_zero_point_change_to_the_top_eV": -0.01, "rev-vdW-DF2_prefactor_over_the_top_at_300_°C_per_s": "6.4e+12", "log10_rate_constant_per_s": {"rev-vdW-DF2": [5.9, 7.1, 8.0], "r²SCAN+rVV10": [5.2, 6.5, 7.5], "optB88-vdW": [6.7, 7.8, 8.6], "RPBE": [4.8, 6.2, 7.2], "range": [1.9, 1.6, 1.4], "range_without_RPBE": [1.5, 1.3, 1.1]}}, "from_the_gas": {"about": "Of an ideal gas that is trapped at every collision, and then either leaves or takes this step, on 15 sites a nm².", "collisions_per_site_and_s_at_10_Pa": [7600.0, 6900.0, 6300.0], "log10_chance_per_collision": {"rev-vdW-DF2": [0.0, 0.0, 0.0], "r²SCAN+rVV10": [0.0, 0.0, 0.0], "optB88-vdW": [0.0, 0.0, 0.0], "RPBE": [-3.7, -4.2, -4.4], "range": [3.7, 4.2, 4.4], "range_without_RPBE": [0.0, 0.0, 0.0]}}}, "in_rev-vdW-DF2": {"apart": {"Al(C2H5)3*": "Al to 1 Al and 2 Ru; C to 1 Ru", "Al(C2H5)2*": "Al to 2 Al and 2 Ru; C to 1 Ru", "C2H5*": "C to 1 Al and 2 Ru; H to 1 Ru (×2); C to 1 Ru"}, "along_the_path": {"before": {"eV_against_the_top_on_the_structures_mesh": -0.32, "parting_Al1–C16_Å": 2.23, "bonded": "Al to 1 Al and 2 Ru; C to 1 Ru (×2)"}, "top": {"eV_against_the_top_on_the_structures_mesh": 0.0, "parting_Al1–C16_Å": 3.2, "bonded": "Al to 1 Al and 2 Ru; C to 1 Ru; C to 1 Al and 1 Ru; H to 1 Ru"}, "after": {"eV_against_the_top_on_the_structures_mesh": -0.48, "parting_Al1–C16_Å": 3.55, "bonded": "Al to 1 Al and 2 Ru; C to 1 Ru (×2); C to 1 Al and 2 Ru; H to 1 Ru (×2)"}}, "at_the_top": {"bonds_to_the_slab_Å": {"Al1–Ru(s)": [2.41, 2.54], "Al1–Al(s)": [2.69], "C9–Ru(s)": [2.33], "C16–Ru(s)": [2.34], "C16–Al(s)": [2.4], "H21–Ru(s)": [1.91]}, "own_bonds_Å": {"Al1–C2": 1.99, "C2–C5": 1.54, "Al1–C9": 2.26, "C9–C12": 1.53, "C16–C19": 1.53, "C19–H21": 1.16}, "bader_charge_e": 0.22, "bader_charges_e": {"Al1": 1.86, "C2": -0.65, "C5": 0.03, "C9": -0.4, "C12": 0.03, "C19": -0.03}, "work_function_eV": {"clean": 4.91, "with_it": 4.05}, "d_band_centre_of_the_bonded_atoms_when_clean_eV": -0.83, "largest_move_of_a_slab_atom_Å": 0.24, "wavenumbers_cm-1": "213i 47 53 68 84 99 110 120 155 167 203 223 233 251 258 265 283 289 323 375 468 578 593 615 857 887 895 930 943 962 977 980 991 1129 1160 1175 1196 1207 1213 1305 1340 1354 1360 1383 1389 1393 1418 1428 1433 1444 1539 2339 2689 2755 2787 2872 2901 2902 2905 2916 2917 2936 2960 2975 2989 3021", "structure_Å": "Al1 0.00 0.00 2.01; C2 0.47 -0.79 3.77; H3 1.14 -0.07 4.28; H4 -0.43 -0.86 4.41; C5 1.16 -2.17 3.67; H6 0.52 -2.92 3.19; H7 1.43 -2.56 4.67; H8 2.09 -2.12 3.07; C9 0.24 2.22 2.34; H10 -0.29 1.66 3.17; H11 -0.48 3.05 2.24; C12 1.55 2.75 2.94; H13 1.39 3.25 3.92; H14 2.00 3.51 2.26; H15 2.31 1.96 3.07; C16 -2.75 -1.64 1.98; H17 -3.75 -1.17 2.11; H18 -2.13 -1.01 2.65; C19 -2.80 -3.04 2.57; H20 -1.82 -3.36 2.96; H21 -3.17 -3.92 1.92; H22 -3.55 -3.10 3.39; Al(s) 1.31 -1.04 -0.10; Ru(s) 0.50 1.45 0.16; Ru(s) -1.35 -1.12 0.18; Al(s) -3.91 -0.98 -0.01; Ru(s) -2.97 -3.48 0.07"}}, "run_times": ["a search for a fragment's poses with the learned potential PET-MAD (86 atoms): 1,775 s on 16 vCPUs (Intel Xeon).", "a search for a step's saddles with the learned potential PET-MAD (86 atoms): 675 s on 16 vCPUs (AMD EPYC).", "rev-vdW-DF2 search for a saddle and its ends in our DFT code, with the learned potential PET-MAD choosing the steps, 2 runs (86 atoms): 1,033 to 1,159 s each on 16 vCPUs (Intel Xeon).", "rev-vdW-DF2 relaxation of a slab in our DFT code (64 atoms): 22 s on 16 vCPUs (AMD EPYC).", "rev-vdW-DF2 single point on a slab in our DFT code, with a search for lower electronic states, 3 runs (64 to 86 atoms): 15 to 615 s each on 16 vCPUs (AMD EPYC, Intel Xeon).", "r²SCAN+rVV10 single point on a slab in our DFT code, with a search for lower electronic states, 2 runs (64 to 86 atoms): 202 to 231 s each on 16 vCPUs (Intel Xeon).", "optB88-vdW single point on a slab in our DFT code, with a search for lower electronic states, 2 runs (64 to 86 atoms): 29 to 32 s each on 16 vCPUs (AMD EPYC).", "RPBE single point on a slab in our DFT code, with a search for lower electronic states, 2 runs (64 to 86 atoms): 24 to 65 s each on 16 vCPUs (AMD EPYC, Intel Xeon).", "searches for saddles and their ends with a learned potential, and not DFT (86 atoms): 28 s on one shared H100.", "rev-vdW-DF2 force constants of an adsorbate by finite differences in our DFT code, 4 runs (86 atoms): 326 to 814 s each on 16 vCPUs (AMD EPYC, Intel Xeon)."]}